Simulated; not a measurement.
{"formula": "Ni9Zn2Sn", "space_group": "P4/mmm", "property": "plasma frequency and Fermi velocity", "method": {"name": "r²SCAN", "program": "The DFT code and BoltzTraP2 26.3.1", "known_error": "In our tests on 28 metals, its plasma frequencies missed the measured ones by 13% in the median and were mostly too high, most of all in the magnets Fe and FeSn, at 1.7 and 2.6 times the measured."}, "notes": ["BoltzTraP2 interpolated the bands from 164 irreducible k-points. The sums over the Fermi surface are at 300 K, without spin–orbit coupling. The plasma frequency is Drude's, unscreened. All electrons are taken to have one mean free path λ, which isn't calculated. Correlations that make electrons heavier are left out.", "These are the figures of the magnetic order that is given, and can change much with that order.", "The remaining notes are on the crystal's structure and ground state.", "r²SCAN can give a metal moments that are too large, or that the real one lacks, and can choose the wrong order."], "caution": "The crystal's structure or ground state is in some doubt; see the notes after the results.", "structure": {"cell": {"a": 3.615, "c": 10.605}, "sites": [["Ni", "1a", 0, 0, 0], ["Ni", "2e", 0, 0.5, 0.5], ["Ni", "2g", 0, 0, 0.338], ["Ni", "4i", 0, 0.5, 0.1781], ["Zn", "2h", 0.5, 0.5, 0.3398], ["Sn", "1c", 0.5, 0.5, 0]], "relaxed_in": "r²SCAN", "starting_structure": "a calculated one from the Alexandria database"}, "values": {"plasma_frequency_eV": 3.91, "rms_fermi_velocity_1e5_m_per_s": 3.19, "resistivity_times_mean_free_path_1e-16_ohm_m2": 12.7, "lowest_plasma_frequency_eV": 3.36, "highest_plasma_frequency_eV": 4.16, "resistivity_times_mean_free_path_along_best_axis_1e-16_ohm_m2": 11.0, "resistivity_times_mean_free_path_along_worst_axis_1e-16_ohm_m2": 18.2, "spin_polarisation_of_current_percent": 31}, "ground_state": {"method": "r²SCAN", "program": "dft", "energy_above_hull_meV_per_atom": 26, "magnetic_order": "ferromagnetic", "kind_of_order_is_decided_in_this_method": false}, "notes_on_the_results": {"notes": ["The plasma frequency is 4.16 eV in the ab plane and 3.36 along c, with a root mean square of 3.91.", "The resistivity times λ is 11.0 × 10⁻¹⁶ Ω m² in the ab plane and 18.2 along c, with a harmonic mean of 12.7.", "The mean plasma frequency is 3.16 eV for the majority spin and 2.30 eV for the minority spin, which add in squares. In these sums the two spins have 0.12 and 0.55 states per eV and atom, with root-mean-square velocities of 6.12 and 2.07 × 10⁵ m/s. With one relaxation time, the current's spin polarisation is 31%, in favour of the majority spin.", "The remaining notes are on the crystal's structure and ground state.", "The magnetic order is undecided, since the lowest states are too close to rank with confidence."]}, "run_times": {"this_property": ["r²SCAN single point with band energies, 3 runs (12 atoms, 784 k-points, spin-polarised): from 23 s (bands at 60 k-points) to 52 s (bands at 320 k-points) on 16 vCPUs (AMD EPYC), summing to 1.7 min.", "BoltzTraP2, band interpolation and Boltzmann transport, 2 runs (12 atoms, 23 bands): 11 s (60 irreducible k-points) and 12 s (164 irreducible k-points) on 4 vCPUs (AMD EPYC).", "Together these used 29 vCPU-minutes."]}}